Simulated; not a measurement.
{"material": "ZrGe on O-terminated diamond(001)", "family": "contacts to diamond", "design": {"semiconductor": "diamond", "face": "(001)", "contact": "ZrGe", "termination": "O"}, "name": "ZrGe on O-terminated diamond(001)", "semiconductor": "diamond", "semiconductor_face": "(001)", "contact": "ZrGe", "contact_structure": "FeB type", "contact_space_group": "Pnma", "spin": "none, so any magnetic order is left out", "terminating_element": "O", "segregated_element": null, "method": "Periodic cells of alternating semiconductor and contact, each with two interfaces and its own orientation of the contact, which takes the strain. The learned potential PET-MAD chose each cell's endings and arrangement. Our DFT code then relaxed all but the semiconductor's middle in r²SCAN (PAW, 480 eV). A barrier joins r²SCAN's Fermi level to the bulk's HSE06 band edges through the electrostatic potential in that middle, with spin–orbit coupling in the valence edge. It and the interface energy are means of the cell's two interfaces. The interface energy is against the bulk semiconductor and the strained contact, whose strain energy is the learned potential's, at the chemical potentials given, which are in the middle of any range that is left free, and against the pure element for any added atoms. That with no reservoir has each cell at the potentials that favour it least, of those that the two crystals allow. A relaxation has settled once its forces are under 0.12 eV/Å and the next step promises under 0.03 eV, or once they are under 0.35 eV/Å and two steps have gained under 0.03 eV.", "check_against_measurements": {"summary": "This method failed its comparison with measurements on such contacts. Against published hole barriers of 38 contacts on bare or terminated diamond, it was 0.62 eV off (root mean square), and 0.31 eV too high on average. The difference between two contacts or terminations was 0.66 eV off, which ties with the 0.67 eV of predicting none. Compounds and interface energies are unchecked. That comparison came before terminated faces were made to keep their order, and a rerun of most of those cases was no better. The calculated gap is 5.30 eV, against a measured 5.47 (as quoted by Baumann and Nemanich, Journal of Applied Physics 83, 2072, 1998). So these values are this method's, and aren't known to be a real contact's.", "properties": {}}, "notes": ["with one cell, the barrier is that of the arrangement found, and another search could give a different one", "the interface energy includes the added atoms' binding, against their own gas or crystal, so it can be negative", "every interface is clean and at 0 K; the search lets the outer 3 to 4 Å of each crystal mix, which for a reactive metal can take up most or all of the contact, as that may be only 11 Å thick", "the search is short and can miss the lowest arrangement, and the barriers have no image lowering or band bending", "the k-mesh is shifted to leave out the zone's centre, so states at a band's very edge aren't sampled; a negative barrier means that the Fermi level lies in the band, and its size is rough", "VASP supplied the band edges' small steps from the k-mesh to the true extrema, and the spin–orbit shift", "each face has one terminating atom for each of its outer atoms, and the search favoured arrangements that keep that layer on it under the contact"], "electron_barrier_eV": 3.13, "hole_barrier_eV": 2.17, "hse06_band_gap_eV": 5.3, "interface_energy_J_per_m2": -5.62, "interface_energy_with_no_reservoir_J_per_m2": -5.07, "values_are": "means over the cells", "cells_without_a_result": 0, "barrier_standard_error_eV": 0.52, "barrier_standard_error_is": "from the 0.52 eV by which such a contact's cells usually scatter", "chemical_potentials_against_the_elements_eV": {"C": 0.0, "Zr": -0.88, "Ge": -0.88}, "cells": [{"contact_face": "(011)", "contact_strains_percent": [6.7, 0.2], "area_angstrom2": 50.7, "formula": "C152Ge16O16Zr20", "electron_barrier_eV": 3.13, "hole_barrier_eV": 2.17, "interface_energy_J_per_m2": -5.62, "k_mesh": [4, 4, 1], "largest_force_eV_per_angstrom": 0.254, "relaxation_settled": true, "thickest_mixed_layer_angstrom": 0.0, "contact_atoms": 36, "contact_atoms_over_3.6_angstrom_from_the_semiconductors": 28, "structure_from_the_learned_potential": {"lattice_angstrom": [[5.035, 5.035, 0.0], [-5.035, 5.035, 0.0], [3.673, 1.163, 33.763]], "species": ["Zr", "Zr", "Ge", "Ge", "Ge", "Ge", "Zr", "Zr", "Zr", "Zr", "O", "O", "O", "O", "O", "O", "O", "O", "C", "C", "C", "C", "C", "C", "C", "C", "C", "C", "C", "C", "C", "C", "C", "C", "C", "C", "C", "C", "C", "C", "C", "C", "C", "C", "C", "C", "C", "C", "C", "C", "C", "C", "C", "C", "C", "C", "C", "C", "C", "C", "C", "C", "C", "C", "C", "C", "C", "C", "C", "C", "C", "C", "C", "C", "C", "C", "C", "C", "C", "C", "C", "C", "C", "C", "C", "C", "C", "C", "C", "C", "C", "C", "C", "C", "C", "C", "C", "C", "C", "C", "C", "C", "C", "C", "C", "C", "C", "C", "C", "C", "C", "C", "C", "C", "C", "C", "C", "C", "C", "C", "C", "C", "C", "C", "C", "C", "C", "C", "C", "C", "C", "C", "C", "C", "C", "C", "C", "C", "C", "C", "C", "C", "C", "C", "C", "C", "C", "C", "C", "C", "C", "C", "C", "C", "C", "C", "C", "C", "C", "C", "C", "C", "C", "C", "C", "C", "C", "C", "C", "C", "O", "O", "O", "O", "O", "O", "O", "O", "Zr", "Zr", "Zr", "Zr", "Ge", "Ge", "Ge", "Ge", "Zr", "Zr", "Zr", "Zr", "Ge", "Ge", "Ge", "Ge", "Zr", "Zr", "Zr", "Zr", "Ge", "Ge", "Ge", "Ge", "Zr", "Zr"], "cartesian_positions_angstrom": [[-2.07, 6.219, -13.529], [-0.24, 9.483, -13.425], [0.522, 6.679, -12.492], [0.164, 2.009, -12.485], [-2.782, 3.973, -12.023], [2.611, 3.592, -11.969], [2.62, 6.282, -10.69], [-2.592, 6.295, -10.446], [0.029, 3.817, -10.37], [0.02, 8.76, -10.258], [1.29, 5.101, -9.309], [-1.24, 2.484, -9.301], [3.779, 5.058, -9.282], [1.315, 7.502, -9.276], [-1.276, 5.075, -9.278], [-1.263, 7.473, -9.263], [-3.801, 5.08, -9.239], [1.252, 2.519, -9.232], [1.268, 5.481, -7.965], [-1.251, 2.08, -7.961], [1.265, 7.105, -7.953], [3.786, 5.473, -7.955], [-1.252, 5.47, -7.944], [-1.259, 7.095, -7.929], [1.249, 2.092, -7.913], [-3.785, 5.489, -7.917], [0.009, 5.114, -7.147], [2.515, 7.468, -7.141], [2.523, 5.123, -7.141], [0.003, 7.47, -7.14], [-2.513, 7.472, -7.119], [0.003, 0.087, -7.125], [-2.511, 5.116, -7.132], [-0.006, 2.441, -7.123], [0.003, 8.813, -6.31], [-2.52, 3.773, -6.316], [2.522, 3.779, -6.312], [0.0, 3.779, -6.309], [0.006, 6.292, -6.16], [2.521, 6.298, -6.154], [-2.511, 6.291, -6.15], [-0.005, 1.263, -6.146], [1.264, 8.815, -5.388], [-1.261, 3.778, -5.386], [1.26, 3.778, -5.387], [-1.257, 8.804, -5.384], [1.261, 6.296, -5.301], [-1.25, 6.288, -5.297], [-1.262, 1.254, -5.29], [1.262, 1.26, -5.297], [-3.777, 5.028, -4.449], [1.259, 5.028, -4.454], [1.258, 7.564, -4.456], [-1.26, 2.525, -4.45], [-1.258, 7.553, -4.452], [1.259, 2.528, -4.448], [-1.258, 5.023, -4.449], [3.776, 5.022, -4.449], [0.0, 0.0, -3.561], [0.0, 2.518, -3.561], [-2.518, 2.518, -3.561], [-2.518, 5.036, -3.561], [2.518, 2.518, -3.561], [2.518, 5.036, -3.561], [0.0, 5.036, -3.561], [0.0, 7.553, -3.561], [0.0, 1.259, -2.67], [0.0, 3.777, -2.67], [-2.518, 3.777, -2.67], [-2.518, 6.294, -2.67], [2.518, 3.777, -2.67], [2.518, 6.294, -2.67], [0.0, 6.294, -2.67], [0.0, 8.812, -2.67], [-3.777, 3.777, -1.78], [1.259, 1.259, -1.78], [-1.259, 1.259, -1.78], [-1.259, 3.777, -1.78], [-1.259, 6.294, -1.78], [3.777, 3.777, -1.78], [1.259, 3.777, -1.78], [1.259, 6.294, -1.78], [-3.777, 5.036, -0.89], [1.259, 2.518, -0.89], [-1.259, 2.518, -0.89], [-1.259, 5.036, -0.89], [-1.259, 7.553, -0.89], [3.777, 5.036, -0.89], [1.259, 5.036, -0.89], [1.259, 7.553, -0.89], [-2.518, 2.518, 0.0], [-2.518, 5.036, 0.0], [0.0, 0.0, 0.0], [0.0, 2.518, 0.0], [0.0, 5.036, 0.0], [0.0, 7.553, 0.0], [2.518, 2.518, 0.0], [2.518, 5.036, 0.0], [-2.518, 3.777, 0.89], [-2.518, 6.294, 0.89], [0.0, 1.259, 0.89], [0.0, 3.777, 0.89], [0.0, 6.294, 0.89], [0.0, 8.812, 0.89], [2.518, 3.777, 0.89], [2.518, 6.294, 0.89], [-1.259, 1.259, 1.78], [-1.259, 3.777, 1.78], [-3.777, 3.777, 1.78], [1.259, 1.259, 1.78], [1.259, 3.777, 1.78], [1.259, 6.294, 1.78], [-1.259, 6.294, 1.78], [3.777, 3.777, 1.78], [-1.259, 2.518, 2.67], [-1.259, 5.036, 2.67], [-3.777, 5.036, 2.67], [1.259, 2.518, 2.67], [1.259, 5.036, 2.67], [1.259, 7.553, 2.67], [-1.259, 7.553, 2.67], [3.777, 5.036, 2.67], [0.0, 0.0, 3.561], [0.0, 2.518, 3.561], [-2.518, 2.518, 3.561], [-2.518, 5.036, 3.561], [2.518, 2.518, 3.561], [2.518, 5.036, 3.561], [0.0, 5.036, 3.561], [0.0, 7.553, 3.561], [2.526, 3.782, 4.444], [-0.012, 1.258, 4.452], [2.527, 6.299, 4.452], [-0.014, 6.297, 4.45], [-2.513, 3.774, 4.443], [-2.508, 6.292, 4.452], [-0.006, 3.777, 4.446], [-0.011, 8.804, 4.449], [-3.779, 6.3, 5.294], [1.26, 3.78, 5.285], [1.254, 6.3, 5.291], [1.254, 8.812, 5.297], [-1.258, 6.296, 5.384], [-1.261, 1.262, 5.382], [3.776, 3.78, 5.378], [-1.26, 3.78, 5.379], [1.248, 2.524, 6.143], [1.254, 5.048, 6.141], [1.256, 7.551, 6.158], [-3.778, 5.036, 6.151], [-1.267, 5.043, 6.305], [-1.255, 7.557, 6.307], [-1.264, 2.52, 6.299], [3.772, 5.032, 6.299], [2.432, 2.516, 7.115], [0.074, 2.527, 7.114], [2.431, 5.038, 7.122], [0.07, 5.046, 7.12], [-2.603, 5.033, 7.135], [0.078, 7.554, 7.135], [-4.963, 5.034, 7.128], [2.436, 7.55, 7.139], [0.419, 3.794, 7.919], [2.064, 3.785, 7.916], [0.439, 1.261, 7.924], [-2.968, 6.289, 7.925], [0.44, 8.81, 7.943], [2.078, 6.29, 7.951], [-2.965, 3.774, 7.956], [0.439, 6.289, 7.961], [-0.019, 3.794, 9.237], [2.476, 3.798, 9.238], [0.065, 1.269, 9.259], [-2.574, 6.319, 9.262], [0.05, 8.762, 9.268], [2.494, 6.294, 9.277], [0.014, 6.273, 9.296], [-2.598, 3.752, 9.303], [3.824, 5.018, 10.258], [-1.321, 5.021, 10.369], [1.246, 2.599, 10.438], [1.262, 7.458, 10.669], [-1.085, 2.427, 11.966], [-1.467, 7.81, 12.018], [0.502, 4.88, 12.474], [-4.165, 4.516, 12.481], [3.093, 5.273, 13.422], [1.326, 2.07, 13.522], [-0.099, 7.063, 14.202], [-1.958, 3.857, 14.11], [0.263, 9.744, 15.011], [0.706, 4.265, 15.031], [2.246, 6.684, 15.633], [-2.309, 6.157, 15.663], [-0.136, 2.013, 16.51], [3.075, 3.81, 16.485], [-3.377, 3.807, 17.247], [-0.137, 5.632, 17.275], [-3.006, 6.464, 18.125], [2.554, 5.982, 18.096], [-1.034, 3.412, 18.745], [-0.59, 8.002, 18.726], [1.644, 3.771, 19.558], [-0.18, 0.596, 19.648]]}, "structure_relaxed_in_r2scan": {"lattice_angstrom": [[5.035, 5.035, 0.0], [-5.035, 5.035, 0.0], [3.829, 1.316, 33.673]], "species": ["Zr", "Zr", "Ge", "Ge", "Ge", "Ge", "Zr", "Zr", "Zr", "Zr", "O", "O", "O", "O", "O", "O", "O", "O", "C", "C", "C", "C", "C", "C", "C", "C", "C", "C", "C", "C", "C", "C", "C", "C", "C", "C", "C", "C", "C", "C", "C", "C", "C", "C", "C", "C", "C", "C", "C", "C", "C", "C", "C", "C", "C", "C", "C", "C", "C", "C", "C", "C", "C", "C", "C", "C", "C", "C", "C", "C", "C", "C", "C", "C", "C", "C", "C", "C", "C", "C", "C", "C", "C", "C", "C", "C", "C", "C", "C", "C", "C", "C", "C", "C", "C", "C", "C", "C", "C", "C", "C", "C", "C", "C", "C", "C", "C", "C", "C", "C", "C", "C", "C", "C", "C", "C", "C", "C", "C", "C", "C", "C", "C", "C", "C", "C", "C", "C", "C", "C", "C", "C", "C", "C", "C", "C", "C", "C", "C", "C", "C", "C", "C", "C", "C", "C", "C", "C", "C", "C", "C", "C", "C", "C", "C", "C", "C", "C", "C", "C", "C", "C", "C", "C", "C", "C", "C", "C", "C", "C", "O", "O", "O", "O", "O", "O", "O", "O", "Zr", "Zr", "Zr", "Zr", "Ge", "Ge", "Ge", "Ge", "Zr", "Zr", "Zr", "Zr", "Ge", "Ge", "Ge", "Ge", "Zr", "Zr", "Zr", "Zr", "Ge", "Ge", "Ge", "Ge", "Zr", "Zr"], "cartesian_positions_angstrom": [[-2.057, 6.23, -13.518], [-0.17, 9.425, -13.446], [0.413, 6.502, -12.34], [0.168, 1.902, -12.393], [-2.725, 3.966, -11.99], [2.68, 3.673, -11.955], [2.591, 6.316, -10.696], [-2.594, 6.307, -10.498], [0.031, 3.823, -10.374], [0.006, 8.769, -10.259], [1.279, 5.096, -9.298], [-1.247, 2.489, -9.294], [3.766, 5.067, -9.276], [1.31, 7.512, -9.267], [-1.278, 5.071, -9.267], [-1.274, 7.482, -9.254], [-3.815, 5.084, -9.24], [1.242, 2.53, -9.226], [1.26, 5.477, -7.968], [-1.251, 2.082, -7.968], [1.268, 7.112, -7.955], [3.783, 5.481, -7.958], [-1.258, 5.467, -7.943], [-1.256, 7.098, -7.935], [1.252, 2.092, -7.924], [-3.79, 5.486, -7.928], [0.004, 5.108, -7.141], [2.523, 7.474, -7.138], [2.52, 5.113, -7.145], [0.004, 7.472, -7.137], [-2.516, 7.473, -7.119], [-0.003, 0.086, -7.125], [-2.523, 5.112, -7.127], [-0.004, 2.444, -7.13], [-0.001, 8.812, -6.319], [-2.523, 3.775, -6.316], [2.524, 3.778, -6.316], [-0.001, 3.776, -6.316], [0.002, 6.289, -6.156], [2.522, 6.292, -6.156], [-2.514, 6.292, -6.144], [-0.009, 1.265, -6.145], [1.254, 8.81, -5.386], [-1.26, 3.777, -5.392], [1.26, 3.777, -5.391], [-1.255, 8.814, -5.388], [1.26, 6.292, -5.303], [-1.255, 6.293, -5.293], [-1.262, 1.26, -5.289], [1.258, 1.259, -5.297], [-3.777, 5.03, -4.45], [1.26, 5.027, -4.453], [1.259, 7.556, -4.452], [-1.26, 2.53, -4.448], [-1.258, 7.562, -4.451], [1.259, 2.525, -4.45], [-1.259, 5.024, -4.451], [3.776, 5.026, -4.448], [0.0, 0.0, -3.561], [0.0, 2.518, -3.561], [-2.518, 2.518, -3.561], [-2.518, 5.036, -3.561], [2.518, 2.518, -3.561], [2.518, 5.036, -3.561], [0.0, 5.036, -3.561], [0.0, 7.553, -3.561], [0.0, 1.259, -2.67], [0.0, 3.777, -2.67], [-2.518, 3.777, -2.67], [-2.518, 6.294, -2.67], [2.518, 3.777, -2.67], [2.518, 6.294, -2.67], [0.0, 6.294, -2.67], [0.0, 8.812, -2.67], [-3.777, 3.777, -1.78], [1.259, 1.259, -1.78], [-1.259, 1.259, -1.78], [-1.259, 3.777, -1.78], [-1.259, 6.294, -1.78], [3.777, 3.777, -1.78], [1.259, 3.777, -1.78], [1.259, 6.294, -1.78], [-3.777, 5.036, -0.89], [1.259, 2.518, -0.89], [-1.259, 2.518, -0.89], [-1.259, 5.036, -0.89], [-1.259, 7.553, -0.89], [3.777, 5.036, -0.89], [1.259, 5.036, -0.89], [1.259, 7.553, -0.89], [-2.518, 2.518, 0.0], [-2.518, 5.036, 0.0], [0.0, 0.0, 0.0], [0.0, 2.518, 0.0], [0.0, 5.036, 0.0], [0.0, 7.553, 0.0], [2.518, 2.518, 0.0], [2.518, 5.036, 0.0], [-2.518, 3.777, 0.89], [-2.518, 6.294, 0.89], [0.0, 1.259, 0.89], [0.0, 3.777, 0.89], [0.0, 6.294, 0.89], [0.0, 8.812, 0.89], [2.518, 3.777, 0.89], [2.518, 6.294, 0.89], [-1.259, 1.259, 1.78], [-1.259, 3.777, 1.78], [-3.777, 3.777, 1.78], [1.259, 1.259, 1.78], [1.259, 3.777, 1.78], [1.259, 6.294, 1.78], [-1.259, 6.294, 1.78], [3.777, 3.777, 1.78], [-1.259, 2.518, 2.67], [-1.259, 5.036, 2.67], [-3.777, 5.036, 2.67], [1.259, 2.518, 2.67], [1.259, 5.036, 2.67], [1.259, 7.553, 2.67], [-1.259, 7.553, 2.67], [3.777, 5.036, 2.67], [0.0, 0.0, 3.561], [0.0, 2.518, 3.561], [-2.518, 2.518, 3.561], [-2.518, 5.036, 3.561], [2.518, 2.518, 3.561], [2.518, 5.036, 3.561], [0.0, 5.036, 3.561], [0.0, 7.553, 3.561], [2.525, 3.777, 4.448], [-0.008, 1.257, 4.452], [2.527, 6.296, 4.451], [-0.011, 6.295, 4.449], [-2.516, 3.774, 4.452], [-2.511, 6.294, 4.45], [-0.006, 3.778, 4.45], [-0.007, 8.812, 4.452], [-3.776, 6.291, 5.298], [1.26, 3.778, 5.297], [1.258, 6.3, 5.293], [1.257, 8.81, 5.305], [-1.261, 6.293, 5.391], [-1.259, 1.26, 5.393], [3.776, 3.777, 5.388], [-1.261, 3.777, 5.386], [1.26, 2.516, 6.148], [1.258, 5.047, 6.145], [1.261, 7.55, 6.159], [-3.775, 5.032, 6.16], [-1.259, 5.033, 6.315], [-1.256, 7.555, 6.318], [-1.262, 2.52, 6.32], [3.777, 5.035, 6.315], [2.442, 2.522, 7.127], [0.078, 2.517, 7.124], [2.436, 5.04, 7.126], [0.074, 5.04, 7.123], [-2.59, 5.034, 7.142], [0.08, 7.547, 7.14], [-4.958, 5.032, 7.138], [2.44, 7.549, 7.146], [0.422, 3.789, 7.925], [2.066, 3.791, 7.926], [0.453, 1.255, 7.941], [-2.95, 6.295, 7.945], [0.447, 8.805, 7.955], [2.074, 6.289, 7.96], [-2.952, 3.776, 7.97], [0.438, 6.282, 7.966], [-0.015, 3.792, 9.227], [2.468, 3.817, 9.239], [0.068, 1.278, 9.259], [-2.547, 6.319, 9.268], [0.043, 8.759, 9.266], [2.489, 6.3, 9.277], [0.034, 6.281, 9.294], [-2.576, 3.76, 9.302], [3.822, 5.026, 10.263], [-1.304, 5.008, 10.374], [1.244, 2.598, 10.498], [1.24, 7.476, 10.696], [-1.162, 2.346, 11.958], [-1.456, 7.75, 11.992], [0.602, 4.851, 12.398], [-4.007, 4.606, 12.346], [3.146, 5.192, 13.448], [1.307, 2.041, 13.518], [0.002, 7.064, 14.115], [-1.897, 3.86, 14.066], [0.342, 9.733, 14.971], [0.769, 4.268, 14.992], [2.327, 6.716, 15.6], [-2.191, 6.206, 15.601], [-0.045, 2.039, 16.475], [3.163, 3.85, 16.455], [-3.262, 3.857, 17.204], [-0.039, 5.684, 17.221], [-2.904, 6.522, 18.077], [2.64, 6.002, 18.075], [-0.885, 3.47, 18.708], [-0.458, 8.08, 18.686], [1.782, 3.813, 19.562], [-0.048, 0.674, 19.609]]}}], "notes_on_the_results": {"notes": ["the search could add or remove atoms at the chemical potentials given, as if from a reservoir, and the interface energy includes what that gained; had the two crystals been their only source, with pure elements left over, the same cells would give −5.07 J/m², or less if those elements reacted in turn"]}, "run_times": ["structure search with the learned potential PET-MAD, 4 runs (158 to 204 atoms): 913 to 1,520 s each on 16 vCPUs (AMD EPYC, Intel Xeon).", "r²SCAN relaxation in our DFT code (204 atoms): 382 s on 16 vCPUs (Intel Xeon).", "r²SCAN single point in our DFT code (204 atoms): 713 s on 16 vCPUs (Intel Xeon)."]}